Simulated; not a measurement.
{"formula": "BiNiO3", "space_group": "P-1", "property": "surface energy and band edges", "of": {"face": "(-1 1 2)", "termination": "2 O, with 2 O at 0.31 Å and O at 0.60 Å beneath it as cut"}, "method": {"name": "r²SCAN+U (U = 2.4 eV on Ni) on a slab", "program": "dft", "known_error": "Magnets with a gap are untested, and on ten faces of other crystals ionisation energies were on average 0.8 eV too low in r²SCAN and 0.4 eV off in HSE06, and up to 1.7 and 1.1 too low. No slab in those tests had a U."}, "notes": ["The slab was started in the crystal's magnetic order, and no other was tried at the face.", "The band edges are the crystal's own, and leave out the face's states in the gap.", "The moments are sizes, for each element's outermost atoms, however deep those lie. Each is within a sphere whose radius is about 0.4 of its atom's shortest bond, so a change in that bond at the face changes the value by that alone.", "The cut breaks 9.4 Bi–O (2.16 to 2.55 Å) and 9.4 Ni–O (2.03 to 2.12 Å) bonds per nm², for the two new faces together.", "With a U, the d or f electrons at a face may have several states, and no other was sought.", "The slab is bare and stoichiometric. A learned potential (PET-OMat) chose its cut and starting positions, from which r²SCAN+U relaxed it, with its middle held. A reconstruction may have been missed.", "The remaining notes are on the crystal's structure and ground state.", "The measured crystal that matches it was made under high pressure, and may be only metastable at normal pressure.", "In our tests on oxides of divalent Mn or Ni, the gap in r²SCAN with a U was mostly too narrow, by up to 1.8 eV.", "r²SCAN+U can choose the wrong magnetic order, or give one to a crystal that really has none."], "structure": {"cell": {"a": 5.403, "b": 5.666, "c": 7.735, "alpha": 87.88, "beta": 90.05, "gamma": 88.28}, "sites": [["Bi", "2i", 0.0087, 0.445, 0.2311], ["Bi", "2i", 0.4891, 0.9406, 0.2774], ["Ni", "1a", 0, 0, 0], ["Ni", "1b", 0, 0, 0.5], ["Ni", "1e", 0.5, 0.5, 0], ["Ni", "1h", 0.5, 0.5, 0.5], ["O", "2i", 0.1434, 0.965, 0.7494], ["O", "2i", 0.1658, 0.6719, 0.0306], ["O", "2i", 0.2152, 0.7302, 0.4128], ["O", "2i", 0.3169, 0.1658, 0.086], ["O", "2i", 0.3281, 0.1874, 0.4566], ["O", "2i", 0.3933, 0.422, 0.7589]], "relaxed_in": "r²SCAN+U (U = 2.4 eV on Ni)", "starting_structure": "a measured one from the Crystallography Open Database", "slab": {"atoms": 120, "thickness_A": 16.6, "surface_cell": {"a": 7.95, "b": 10.77, "gamma": 90.9}}}, "values": {"surface_energy_J_per_m2": 0.94, "ionisation_energy_eV": 6.02, "electron_affinity_eV": 5.13, "gap_at_face_eV": 0.63, "empty_surface_states_below_conduction_bottom_eV": 0.26, "tensile_surface_stress_averaged_over_directions_N_per_m": 1.7, "outer_atoms_move_out_from_slab_middle_A": {"O": -0.26}, "moment_within_spheres_of_topmost_atoms_μB": {"Ni": 1.62}, "their_moment_within_spheres_in_the_crystal_μB": {"Ni": 1.66}}, "ground_state": {"method": "r²SCAN+U", "program": "dft", "energy_above_hull_meV_per_atom": 26, "magnetic_order": "ferrimagnetic"}, "notes_on_the_results": {"notes": ["Relaxing forms new Bi–O bonds of 2.15 Å in place of severed ones.", "A calculation of the band edges in HSE06 failed.", "The values leave out spin–orbit coupling, which takes the crystal's gap from 0.89 to 0.90 eV, and can move both band edges.", "Another cut of this face gives 1.06 J/m².", "The remaining notes are on the crystal's structure and ground state.", "Its opposed Ni moments are equal, as in an antiferromagnet, and it counts as ferrimagnetic only because no symmetry relates their sites."]}, "run_times": {"this_property": ["The learned potential PET-OMat, first guess at the structure, which DFT may not use (20 atoms): 13 s on 4 vCPUs (AMD EPYC).", "The learned potential PET-OMat, screening and relaxations of candidate slabs, 6 runs: from 71 s (at most 96 atoms, 1 face) to 5.7 min (at most 96 atoms, 14 faces) on 16 vCPUs, summing to 15 min.", "r²SCAN+U single point, 17 runs (spin-polarised): from 37 s (20 atoms, 140 k-points) to 19 min (60 atoms, 30 k-points, cell with vacuum) on 16 vCPUs, summing to 98 min.", "r²SCAN+U single point, 11 runs (spin-polarised): from 3.6 min (20 atoms, 840 k-points) to 3.9 h (120 atoms, 35 k-points, cell with vacuum) on 32 vCPUs, summing to 10 h.", "r²SCAN+U relaxation in a fixed cell, 5 runs (spin-polarised, cell with vacuum): from 9.8 min (40 atoms, 20 k-points, 7 steps) to 71 min (80 atoms, 9 k-points, 21 steps) on 16 vCPUs (AMD EPYC), summing to 3.1 h.", "r²SCAN+U relaxation in a fixed cell, 3 runs (120 atoms, 9 k-points, spin-polarised, cell with vacuum): from 32 min (7 steps) to 58 min (13 steps) on 32 vCPUs (AMD EPYC), summing to 2.1 h.", "r²SCAN+U single point with band energies, 3 runs (spin-polarised): from 32 s (20 atoms, 32 k-points, bands at 1 k-point) to 21 min (60 atoms, 30 k-points, bands at 38 k-points, cell with vacuum) on 16 vCPUs, summing to 23 min.", "r²SCAN+U single point with band energies, 3 runs (120 atoms, 12 k-points, bands at 17 k-points, spin-polarised, cell with vacuum): 12 to 19 min each on 32 vCPUs, summing to 43 min.", "HSE06 single point with band energies (20 atoms, 32 k-points, bands at 4 k-points, spin-polarised): 5.0 min on 16 vCPUs (AMD EPYC).", "HSE06 single point (40 atoms, 9 k-points, spin-polarised, cell with vacuum): 32 min on 16 vCPUs (AMD EPYC).", "HSE06 single point (80 atoms, 6 k-points, spin-polarised, cell with vacuum): 3.6 h on 32 vCPUs (AMD EPYC).", "r²SCAN+U single point, with its SCF unconverged, 2 runs (spin-polarised, cell with vacuum): 40 min (120 atoms, 12 k-points) and 51 min (60 atoms, 70 k-points) on 32 vCPUs (AMD EPYC).", "r²SCAN+U single point, out of memory (60 atoms, 70 k-points, spin-polarised, cell with vacuum): 8 s on 32 vCPUs (AMD EPYC).", "HSE06 single point, unfinished, 2 runs (80 atoms, 6 k-points, spin-polarised, cell with vacuum): 5.0 h each on 32 vCPUs (AMD EPYC).", "Together these used 1001 vCPU-hours.", "These runs were for 7 cuts of its faces together."]}}